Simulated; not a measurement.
{"formula": "Rb2CdPu3O12", "space_group": "P-1", "property": "magnetic ordering temperature, exchange couplings and magnons", "method": {"name": "r²SCAN+U (U = 1 eV on Pu) fit to collinear orders' energies, with a classical Monte Carlo", "program": "The DFT code and UppASD 6.0.2", "known_error": "Our tests had too few crystals with such spins to give its error."}, "notes": ["These values belong to the calculated collinear order, which may well not be the real one, and another order would have others.", "The couplings are from the energies of collinear orders, with the relaxed crystal held. 27 runs were made, in cells of up to 36 atoms. The k-meshes have 18 to 27 points.", "The Curie–Weiss temperature is much rougher than an ordering temperature, and can have the wrong sign where couplings compete.", "With a U the couplings and magnons may still be too strong. Classical spins order too low, which can hide that in the temperature.", "An element's sites are numbered as they come in the structure.", "The remaining notes are on the crystal's structure and ground state.", "With spin–orbit coupling a gap in r²SCAN+U is usually too narrow, so it needn't be nearer the real one than the gap without.", "r²SCAN+U can choose the wrong magnetic order, or give one to a crystal that really has none.", "With a U, an order of the f orbitals can distort a crystal far more than it really does."], "caution": "The crystal's structure or ground state is in some doubt; see the notes after the results.", "values": {"curie_temperature_K": null}, "structure": {"cell": {"a": 7.482, "b": 7.496, "c": 7.543, "alpha": 63.67, "beta": 64.49, "gamma": 64.13}, "sites": [["Rb", "2i", 0.4164, 0.359, 0.3568], ["Cd", "1a", 0, 0, 0], ["Pu", "1b", 0, 0, 0.5], ["Pu", "1c", 0, 0.5, 0], ["Pu", "1d", 0.5, 0, 0], ["O", "2i", 0.0749, 0.6473, 0.0828], ["O", "2i", 0.0801, 0.7103, 0.6619], ["O", "2i", 0.0836, 0.0696, 0.6536], ["O", "2i", 0.308, 0.3167, 0.9234], ["O", "2i", 0.3253, 0.94, 0.293], ["O", "2i", 0.3418, 0.9159, 0.9325]], "relaxed_in": "r²SCAN+U (U = 1 eV on Pu)", "starting_structure": "a calculated one from the Alexandria database"}, "ground_state": {"method": "r²SCAN+U", "program": "dft", "energy_above_hull_meV_per_atom": 79, "magnetic_order": "ferrimagnetic", "kind_of_order_is_decided_in_this_method": false}, "notes_on_the_results": {"notes": ["Because of the f moments of Pu, none of the figures below is given as a value.", "They are fitted to E = −Σ J e·e over pairs of unit vectors, so a positive J favours parallel spins. There are 16 couplings, out to 7.5 Å, which take in those of longer bonds. Of the couplings, 11 are too small to tell from none, and taken as none. The fit has no separate term for 2 bonds within that reach, the shortest at 7.54 Å, so their couplings are either missing or taken in by others. The fit misses the energies by 0.19 meV per spin, where those energies span 8.7 meV per spin. With only 7 of the couplings it misses by 0.22, so the others may be standing in for something else, and the results are rough. The spins are Pu3 1.0, Pu2 2.0 and Pu1 1.0 μB, by the orders' net moments. Spin–orbit coupling is left out, and the functional describes the f moments of Pu badly, so what follows may be far from the truth.", "The chief couplings in meV, each with the first atom's number of such neighbours and how their spins lie: Pu2–Pu1 −0.87 (2 at 3.97 Å, opposed), +0.25 (2 at 6.93 Å, opposed); Pu3–Pu2 +3.35 (2 at 3.98 Å, parallel), −0.26 (2 at 6.35 Å, parallel); Pu3–Pu1 −3.03 (2 at 4.01 Å, opposed).", "All of one atom's couplings add up to: Pu3 +12.3, Pu2 +7.42, Pu1 +7.29 meV. In such a sum each counts as positive where it favours this order. In the model, parallel spins lie 4.9 meV per spin above this order, with the structure held.", "Cooled in UppASD, the model ends in another collinear order, 0.34 meV per spin below this order. That gain is 7.0% of the cooled state's energy. In that state the Pu3–Pu2 pairs at 6.35 Å that are parallel in this order have a mean cosine of −1.00. The gain is under twice what the fit misses its own energies by, so it doesn't show which state is really lower.", "In a classical Monte Carlo (UppASD) the cooled state orders at 20 K, against 39 K in mean field. That state isn't the collinear order that was calculated. The Curie–Weiss temperature is +5.0 K for these classical spins. In a ferrimagnet the Curie–Weiss temperature describes only the susceptibility far above the transition, and says little about the transition itself.", "With the same couplings, quantum spins that all had one S would have mean-field and Curie–Weiss temperatures (S + 1)/S times as large as these classical ones. But the model's moments differ in size, and if the real spins do too, no such factor holds.", "The remaining notes are on the crystal's structure and ground state.", "The crystal's relaxation began in space group R-3m with 18 atoms in the primitive cell, and didn't keep that symmetry.", "The ground state's moments on plutonium are the spins alone, without the orbital moments that spin–orbit coupling brings. The real moments on plutonium, and their order, may be quite different, or they may vanish.", "The magnetic order is undecided, since the lowest states are too close to rank with confidence."]}, "run_times": {"this_property": ["r²SCAN+U single point, 27 runs (spin-polarised): from 25 s (18 atoms, 3×3×3 k-mesh) to 4.8 min (36 atoms, 18 k-points) on 16 vCPUs, summing to 67 min.", "UppASD, classical Heisenberg Monte Carlo temperature scan with the model's ground state (3 spins and 10 couplings per cell, supercells of some thousands of spins): 30 s on 16 vCPUs (AMD EPYC).", "Together these used 18 vCPU-hours."]}}